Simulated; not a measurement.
{"formula": "Nb6RhPd", "space_group": "Pm-3", "property": "Bader charges", "method": {"name": "r²SCAN, with Bader's analysis of the density", "program": "our DFT code", "known_error": "In our tests on over 100 crystals, our DFT code's and VASP's mean charges of an element differed by 0.01 e in the median, and by about 0.3 e at most, in perchlorates, where our DFT code's match a calculation with all the electrons."}, "notes": ["A Bader charge is not an oxidation state: in a salt it's usually smaller, and in an alloy it also counts how the atoms share the space.", "Our own script averages the atoms' charges, and gives any maximum of the density on a bond between two like atoms of a non-metal or metalloid to those atoms.", "Electrons between the atoms, as in an electride, count as an atom's unless the density has a maximum there."], "structure": {"cell": {"a": 5.16}, "sites": [["Nb", "6f", 0.2482, 0, 0.5], ["Rh", "1a", 0, 0, 0], ["Pd", "1b", 0.5, 0.5, 0.5]], "relaxed_in": "r²SCAN", "starting_structure": "a calculated one from the Materials Project"}, "values": {"mean_charges_e": {"Nb": 0.57, "Rh": -1.79, "Pd": -1.62}, "mean_basin_volumes_Å3": {"Nb": 15.9, "Rh": 21.4, "Pd": 20.6}}, "ground_state": {"method": "r²SCAN", "program": "our DFT code", "energy_above_hull_meV_per_atom": 14, "magnetic_order": "none"}, "run_times": {"this_property": ["Our DFT code, r²SCAN single point with Bader charges (8 atoms, 686 k-points): 19 s on 4 vCPUs (AMD EPYC)."]}}